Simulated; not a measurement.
{"formula": "CeAu2In", "space_group": "Fm-3m", "property": "phonon-limited electrical resistivity", "method": {"name": "An attempt at harmonic phonons and their coupling to each spin's electrons by linear response in PBEsol, without spin–orbit coupling", "program": "dft", "known_error": "It leaves out magnons and disorder of the spins, and in our tests it gave 0.24 to 0.79 times the measured resistivities of seven magnets that are ordered at 300 K, and Fe's current a polarisation of 21%, against 77% measured in a film (arXiv:2412.20531), but no crystal in those tests has f electrons among its bands."}, "notes": ["It's in PBEsol since we don't run r²SCAN's linear response on magnets.", "The remaining notes are on the crystal's structure and ground state.", "r²SCAN leaves the 4f electron of trivalent Ce at the Fermi level, which can make an insulator a metal. A partly filled 4f shell has several states in r²SCAN, and a calculation can end in one that is up to 0.1 eV per atom above the lowest.", "r²SCAN can give a metal moments that are too large, or that the real one lacks, and can choose the wrong order."], "caution": "Some of these results are doubtful; see the notes after them.", "structure": {"cell": {"a": 7.119}, "sites": [["Ce", "4a", 0, 0, 0], ["Au", "8c", 0.25, 0.25, 0.25], ["In", "4b", 0.5, 0.5, 0.5]], "relaxed_in": "r²SCAN", "starting_structure": "a measured one from the Crystallography Open Database"}, "values": {"resistivity_300K_microohm_cm": null}, "ground_state": {"method": "r²SCAN", "program": "dft", "energy_above_hull_meV_per_atom": 1, "magnetic_order": "antiferromagnetic", "kind_of_order_is_decided_in_this_method": false}, "notes_on_the_results": {"notes": ["No value is given. PBEsol loses or turns 49% of its moments, so the response would be of another state than the ground state's. Either state may be the real one. PBEsol treats the f electrons of Ce as ordinary band electrons, which is wrong where they are nearly localised.", "Its moments change by 100% with the smearing and k-points of the linear response, so they are too fragile for it.", "The run wasn't on the structure given, but on the one to which it relaxes again in PBEsol.", "The remaining notes are on the crystal's structure and ground state.", "One compound that might be among its lowest competing phases, Ce₂Au₃In₅ (space group Pnma, with 80 atoms in its primitive cell), went uncalculated, so the energy above the hull may be too low.", "The magnetic order is undecided, since the lowest states are too close to rank with confidence."]}, "run_times": {"this_property": ["PBEsol single point, 2 runs (8 atoms, spin-polarised): 11 s (64 k-points) and 22 s (490 k-points) on 4 vCPUs (Intel Xeon).", "PBEsol relaxation (8 atoms, 216 k-points, spin-polarised, 5 steps): 33 s on 4 vCPUs (Intel Xeon).", "PBEsol DFPT electron–phonon coupling with its ground state and Boltzmann resistivity, stopped early after an imaginary phonon (8 atoms, 216 k-points, 8-point q-mesh, spin-polarised): 26 min on 60 vCPUs (Intel Xeon).", "Together these used 26 vCPU-hours."]}}